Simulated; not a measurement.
{"material": "amorphous SiO₂/largely crystalline HfO₂ with an oxide layer of 75% Te and 25% Zr", "family": "dipole layers between amorphous silica and largely crystalline hafnia", "design": {"dopant": "Te", "codopant": "Zr", "share": 25}, "added_cations_1e14_per_cm2": {"Te": 5.44, "Zr": 1.81}, "method": "Learned potentials made this structure. NEP89 quenched the two films, and PET-MAD relaxed them, and then, with every mass set to 25 u, melted the middle of the stack at 5000 K, held it at 3200 K for 4.5 ps, cooled it to 1400 K in 9 ps and then to 100 K, and relaxed it. r²SCAN at 500 eV (PAW, Γ point, dipole correction) then relaxed it for up to 12 steps, towards 0.12 eV/Å. Atoms tagged 0 stayed where the potentials put them, and those tagged 2 moved as one body. The undoped stacks' and crystalline oxides' values were calculated beforehand in the DFT code, with the same PAW files. A threshold shift is the vacuum step of a blank, which is the same stack with a layer of HfO₂, less this stack's.", "check_against_measurements": "This method missed its check: for six elements, differences between mean shifts were 0.32 V off, where 0.25 was allowed and predicting no change gives 0.44. That supports a large change's direction, and not its size. The other quantities are unchecked. No measured shift was compared for Te. No measured shift was compared for Zr.", "limits": "There is no silicon channel, gate metal or fixed charge, and the layer was put at the interface by hand. The potentials have no explicit long-range electrostatics. PET-MAD's energies favour large dipoles more than r²SCAN's do, so it probably exaggerates differences between layers. The slab's free faces can set its gap. The melt's height is fixed by an assumed volume for each oxide, which the added thickness mostly repeats.", "note": "This is one small glass. Its step scatters from glass to glass by 0.6 to 1.2 V, depending on the layer, so only the mean of many is a prediction. A state's shares are as the DFT code divides it among the atoms, and another division would give other shares.", "zero_of_the_shifts": "The blank only adds HfO₂ to HfO₂, which should shift nothing, yet its vacuum step lies 0.26 ± 0.05 V from that of the stack with no layer, for an unknown cause. So the zero of these shifts is unsure by about that much, and those from the blank were mostly more negative than the measured ones.", "threshold_shift_of_all_cells_V": {"mean": -0.697, "standard_error": 0.067, "cells": 126, "mean_from_the_stack_with_no_layer": -0.439}, "r2SCAN": {"vacuum_step_hafnia_less_silica_eV": -0.905, "slab_gap_eV": 3.374, "highest_filled_state_shares": {"O": 0.8, "Si": 0.0, "Hf": 0.01, "Te": 0.19, "Zr": 0.0}, "lowest_empty_state_shares": {"O": 0.41, "Si": 0.04, "Hf": 0.0, "Te": 0.53, "Zr": 0.02}, "threshold_shift_V": -0.735, "largest_force_left_eV_per_angstrom": 1.039, "dopants": {"Te": {"effective_coordination_number": 3.15, "oxygen_bond_angstrom": 1.916, "share_of_its_oxygens_on_Si": 0.33, "share_of_its_oxygens_on_Hf": 0.22}, "Zr": {"effective_coordination_number": 5.53, "oxygen_bond_angstrom": 2.096, "share_of_its_oxygens_on_Si": 0.0, "share_of_its_oxygens_on_Hf": 0.5}}, "Si_O_Si_bridges": 45, "oxygens_on_one_Si": 6, "O_O_bonds": 0}, "HSE06_on_that_structure": {"vacuum_step_hafnia_less_silica_eV": -0.964, "slab_gap_eV": 4.258}, "structure_from_the_learned_potentials": {"cell_angstrom": [10.5, 10.5, 30.0], "elements": "O O Si O Si O Si O O O O Si O Si O O Si O O O O O O Si O O O O Si O O O Si Si Si O O Si O O Si O Si O O Si Si O O Si O Si Si O Si Si O O O O O O O O O O O Si O O Si Si O O Hf Hf O O O Hf Hf O O O O Hf Hf O Hf O Hf Hf O O O O O O O Hf Hf O O O O O O O O O Hf Hf O O O Hf Hf O O Hf O Hf O O O O Hf O Hf Hf O Hf Hf O O O O O Hf O Hf O O O Te O O O O Te O O O Te O O Zr O O O O O Zr Te Te O O Te", "tags": "000011001110110101010000001100001000010110110011101011110100011001001010111221221112122122212111212211112111122112121222212221112221122212121221111111111111111111111111", "positions_angstrom": [[2.664, 7.051, 7.567], [5.564, 3.476, 8.038], [6.219, 0.589, 7.068], [2.446, 10.055, 8.978], [5.194, 4.429, 11.735], [5.111, 8.765, 11.6], [6.163, 3.412, 6.537], [1.375, 8.033, 5.534], [5.243, 2.065, 14.436], [6.602, 6.92, 10.138], [7.284, 0.819, 15.477], [8.824, 4.387, 7.356], [4.789, 8.952, 16.112], [5.232, 10.386, 11.848], [7.292, 1.156, 8.18], [0.181, 6.441, 12.16], [5.41, 6.345, 6.044], [3.988, 7.284, 9.81], [6.736, 7.254, 5.735], [0.157, 10.408, 9.875], [0.376, 8.959, 7.785], [8.032, 5.595, 8.036], [9.531, 3.603, 8.596], [0.558, 3.048, 8.618], [3.46, 4.846, 8.616], [6.916, 9.828, 6.334], [4.854, 6.016, 11.812], [5.742, 0.564, 10.441], [0.179, 8.973, 6.187], [4.008, 6.889, 5.35], [3.392, 2.081, 8.638], [5.607, 4.732, 5.72], [0.322, 2.657, 11.715], [7.649, 8.38, 6.526], [3.836, 6.4, 8.494], [9.908, 4.815, 6.215], [5.872, 1.86, 6.071], [6.619, 1.292, 14.072], [5.21, 6.528, 7.643], [1.076, 7.992, 10.147], [7.919, 3.146, 11.942], [7.77, 8.082, 8.136], [5.207, 7.31, 10.883], [9.169, 6.92, 10.084], [9.162, 8.438, 5.888], [3.307, 0.58, 8.016], [7.869, 6.823, 9.117], [6.785, 4.311, 12.036], [4.759, 3.697, 17.254], [0.934, 4.253, 6.11], [3.175, 4.169, 15.178], [4.21, 3.451, 8.902], [7.191, 1.032, 9.836], [8.185, 10.435, 10.5], [1.062, 9.303, 9.17], [9.669, 10.383, 11.116], [0.987, 2.714, 5.488], [4.759, 3.61, 10.418], [1.383, 4.032, 7.639], [1.86, 5.415, 5.476], [4.829, 0.07, 7.764], [0.906, 2.886, 10.188], [7.618, 2.428, 10.518], [2.594, 0.757, 6.561], [7.766, 3.491, 6.556], [7.676, 2.222, 13.259], [0.278, 0.039, 5.68], [2.464, 6.873, 5.947], [9.806, 8.92, 11.845], [0.528, 1.597, 7.869], [10.286, 7.56, 11.051], [1.073, 1.298, 6.34], [2.099, 1.576, 18.978], [7.533, 10.438, 20.748], [8.672, 5.083, 20.476], [2.445, 8.661, 24.229], [0.975, 8.664, 22.836], [2.11, 9.603, 16.087], [8.946, 8.672, 22.629], [2.447, 1.659, 24.229], [8.704, 8.603, 20.513], [10.112, 10.408, 21.002], [4.776, 5.318, 19.135], [1.3, 10.412, 24.65], [7.346, 3.148, 17.284], [2.446, 5.157, 24.227], [10.363, 3.41, 23.114], [4.828, 3.434, 20.891], [7.7, 5.162, 24.213], [3.744, 6.91, 24.599], [5.109, 6.911, 23.124], [3.53, 1.678, 20.479], [3.743, 10.41, 24.604], [7.645, 0.696, 18.284], [10.148, 8.688, 19.071], [7.26, 5.196, 19.018], [8.946, 1.661, 22.631], [0.748, 5.573, 14.804], [0.978, 5.16, 22.83], [5.107, 10.411, 23.126], [3.394, 5.131, 20.521], [4.673, 8.634, 18.851], [4.84, 10.314, 20.958], [2.314, 3.385, 20.705], [3.692, 8.665, 22.643], [1.998, 7.924, 13.804], [10.074, 6.929, 20.98], [4.194, 3.785, 12.845], [10.056, 1.586, 18.979], [6.222, 8.662, 22.83], [5.11, 3.41, 23.123], [0.86, 3.337, 19.19], [7.544, 3.148, 20.321], [6.224, 1.659, 22.837], [10.092, 5.201, 19.07], [10.365, 6.911, 23.112], [3.458, 8.653, 20.558], [8.997, 6.914, 24.581], [6.554, 10.409, 24.648], [7.699, 8.662, 24.215], [8.95, 5.163, 22.628], [6.158, 6.878, 19.303], [1.299, 3.411, 24.65], [8.995, 10.414, 24.592], [3.696, 1.658, 22.643], [2.321, 10.401, 20.856], [0.901, 10.435, 19.424], [2.287, 6.923, 20.601], [7.701, 1.66, 24.219], [10.361, 10.414, 23.116], [3.744, 3.407, 24.599], [6.098, 10.268, 19.317], [8.743, 1.602, 20.54], [6.224, 5.162, 22.829], [6.554, 3.415, 24.644], [1.302, 6.908, 24.645], [4.846, 7.039, 20.994], [8.994, 3.413, 24.584], [0.779, 6.904, 19.221], [3.696, 5.157, 22.643], [5.94, 3.586, 18.973], [0.978, 1.662, 22.834], [6.556, 6.913, 24.643], [7.593, 6.874, 20.798], [1.066, 9.586, 14.492], [6.292, 0.031, 13.087], [1.546, 2.957, 12.71], [1.38, 6.986, 17.226], [9.482, 3.602, 11.939], [3.42, 2.247, 13.635], [3.895, 0.752, 12.306], [2.166, 8.844, 18.856], [9.948, 9.134, 15.113], [8.379, 1.687, 16.874], [6.217, 6.71, 17.127], [10.054, 3.359, 20.946], [1.782, 5.039, 16.597], [2.101, 5.054, 18.81], [0.794, 3.488, 17.162], [10.179, 1.143, 11.998], [5.09, 1.582, 19.08], [7.263, 8.597, 18.998], [3.155, 8.227, 17.121], [1.683, 6.098, 13.313], [6.405, 8.012, 15.727], [3.665, 6.244, 16.492], [5.784, 6.882, 14.424], [4.915, 4.893, 15.825]]}, "structure_after_r2SCAN": {"cell_angstrom": [10.5, 10.5, 30.0], "elements": "O O Si O Si O Si O O O O Si O Si O O Si O O O O O O Si O O O O Si O O O Si Si Si O O Si O O Si O Si O O Si Si O O Si O Si Si O Si Si O O O O O O O O O O O Si O O Si Si O O Hf Hf O O O Hf Hf O O O O Hf Hf O Hf O Hf Hf O O O O O O O Hf Hf O O O O O O O O O Hf Hf O O O Hf Hf O O Hf O Hf O O O O Hf O Hf Hf O Hf Hf O O O O O Hf O Hf O O O Te O O O O Te O O O Te O O Zr O O O O O Zr Te Te O O Te", "tags": "000011001110110101010000001100001000010110110011101011110100011001001010111221221112122122212111212211112111122112121222212221112221122212121221111111111111111111111111", "positions_angstrom": [[2.664, 7.051, 7.567], [5.564, 3.476, 8.038], [6.219, 0.589, 7.068], [2.446, 10.055, 8.978], [5.148, 4.388, 11.741], [5.165, 8.633, 11.629], [6.163, 3.412, 6.537], [1.375, 8.033, 5.534], [5.301, 1.708, 14.486], [6.57, 6.819, 10.105], [7.559, 0.586, 15.202], [8.824, 4.387, 7.356], [4.995, 8.172, 16.132], [5.329, 10.245, 11.77], [7.292, 1.156, 8.18], [0.171, 6.372, 12.202], [5.41, 6.345, 6.044], [3.974, 7.278, 9.807], [6.736, 7.254, 5.735], [0.236, 10.404, 9.93], [0.376, 8.959, 7.785], [8.032, 5.595, 8.036], [9.531, 3.603, 8.596], [0.558, 3.048, 8.618], [3.46, 4.846, 8.616], [6.916, 9.828, 6.334], [4.753, 5.954, 11.802], [5.802, 0.361, 10.329], [0.179, 8.973, 6.187], [4.008, 6.889, 5.35], [3.392, 2.081, 8.638], [5.607, 4.732, 5.72], [0.234, 2.8, 11.679], [7.649, 8.38, 6.526], [3.836, 6.4, 8.494], [9.908, 4.815, 6.215], [5.872, 1.86, 6.071], [6.741, 1.118, 13.944], [5.21, 6.528, 7.643], [1.062, 7.948, 10.145], [7.81, 3.167, 11.855], [7.77, 8.082, 8.136], [5.193, 7.218, 10.877], [9.136, 6.957, 10.14], [9.162, 8.438, 5.888], [3.307, 0.58, 8.016], [7.87, 6.818, 9.128], [6.744, 4.37, 11.963], [5.574, 3.087, 17.082], [0.934, 4.253, 6.11], [3.464, 3.347, 15.33], [4.21, 3.451, 8.902], [7.214, 0.981, 9.817], [8.297, 10.507, 10.515], [1.074, 9.275, 9.184], [9.762, 10.423, 11.176], [0.987, 2.714, 5.488], [4.676, 3.553, 10.448], [1.383, 4.032, 7.639], [1.86, 5.415, 5.476], [4.829, 0.07, 7.764], [0.91, 2.903, 10.178], [7.453, 2.432, 10.464], [2.594, 0.757, 6.561], [7.766, 3.491, 6.556], [7.59, 2.258, 13.181], [0.278, 0.039, 5.68], [2.464, 6.873, 5.947], [9.878, 8.939, 11.892], [0.528, 1.597, 7.869], [10.3, 7.535, 11.113], [1.073, 1.298, 6.34], [2.32, 0.723, 18.958], [7.822, 9.727, 20.427], [8.933, 4.269, 20.473], [2.699, 7.803, 24.218], [1.229, 7.806, 22.824], [2.236, 8.956, 16.343], [9.199, 7.814, 22.617], [2.701, 0.801, 24.217], [8.931, 7.775, 20.487], [10.352, 9.57, 21.004], [5.029, 4.398, 19.13], [1.553, 9.554, 24.638], [7.875, 1.985, 17.804], [2.7, 4.299, 24.215], [10.617, 2.552, 23.102], [5.073, 2.552, 20.908], [7.954, 4.304, 24.202], [3.998, 6.051, 24.588], [5.363, 6.053, 23.112], [3.775, 0.822, 20.461], [3.997, 9.552, 24.593], [7.51, -0.668, 17.556], [10.365, 7.839, 19.07], [7.539, 4.374, 18.997], [9.2, 0.803, 22.62], [0.92, 4.908, 14.8], [1.232, 4.301, 22.819], [5.361, 9.553, 23.114], [3.642, 4.26, 20.512], [4.878, 7.739, 18.806], [5.112, 9.441, 20.902], [2.568, 2.527, 20.656], [3.946, 7.807, 22.632], [1.883, 7.381, 14.121], [10.311, 6.093, 20.966], [4.332, 3.651, 12.941], [10.229, 0.663, 18.931], [6.475, 7.804, 22.818], [5.364, 2.552, 23.111], [1.122, 2.508, 19.111], [7.795, 2.394, 20.486], [6.477, 0.801, 22.825], [10.345, 4.369, 19.056], [10.618, 6.053, 23.1], [3.709, 7.804, 20.566], [9.25, 6.056, 24.57], [6.807, 9.551, 24.636], [7.952, 7.804, 24.203], [9.203, 4.305, 22.617], [6.387, 5.988, 19.337], [1.553, 2.553, 24.638], [9.248, 9.556, 24.58], [3.949, 0.8, 22.631], [2.568, 9.562, 20.841], [1.13, 9.579, 19.425], [2.541, 6.047, 20.622], [7.955, 0.802, 24.208], [10.615, 9.556, 23.105], [3.997, 2.548, 24.587], [6.3, 9.403, 19.137], [9.035, 0.846, 20.571], [6.477, 4.304, 22.817], [6.808, 2.556, 24.633], [1.556, 6.05, 24.633], [5.094, 6.171, 20.978], [9.248, 2.555, 24.573], [1.036, 6.052, 19.234], [3.949, 4.299, 22.631], [6.28, 2.705, 19.021], [1.231, 0.804, 22.823], [6.809, 6.055, 24.631], [7.826, 6.021, 20.826], [1.162, 9.074, 14.773], [6.48, -0.082, 12.906], [1.322, 3.453, 12.673], [1.597, 6.196, 17.237], [9.343, 3.658, 11.775], [3.606, 2.05, 13.686], [4.039, 0.594, 12.258], [2.383, 7.954, 18.923], [10.045, 8.711, 15.443], [8.644, 0.629, 16.823], [6.4, 5.861, 16.993], [10.356, 2.518, 20.908], [1.974, 4.281, 16.516], [2.348, 4.218, 18.778], [1.027, 2.702, 17.112], [10.258, 1.235, 12.023], [5.325, 0.756, 19.03], [7.462, 7.676, 19.028], [3.337, 7.471, 17.133], [1.633, 5.601, 13.239], [6.711, 7.435, 15.795], [3.872, 5.488, 16.525], [6.336, 6.454, 14.322], [5.368, 4.439, 15.869]]}, "run_times": ["melt and quench of 2 cells with the learned potential PET-MAD, 64 runs (168 atoms): 2,189 to 7,628 s each on 4 vCPUs (AMD EPYC, Intel Xeon).", "r²SCAN relaxation, 128 runs (168 atoms): 124 to 956 s each on 16 vCPUs (AMD EPYC, Intel Xeon).", "HSE06 single point, 3 runs (168 atoms): 392 to 545 s each on 16 vCPUs (AMD EPYC)."]}